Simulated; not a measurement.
{"fragment": "CH3C(CH2)NH2", "formula": "C3H7N", "face": "Rh(111)", "about": "Part of a network of reactions for the thermal atomic layer deposition of Rh on itself. The slab was cut from the crystal at rev-vdW-DF2's lattice (a = 3.811 Å), and is 6.6 Å thick, with its lowest 50% of atoms held. In rev-vdW-DF2's tests of this slab with Cl, CO and an adatom, a finer k-mesh than the energies' moved an energy of adsorption by up to 0.01 eV (0.6%), a wider cell (where the site was the same) by 0.04 eV (2.1%), and more held layers by 0.06 eV (3.0%), where the percentages are of those energies' mean size. The clean slab has no moment in rev-vdW-DF2, but r²SCAN+rVV10 has a magnetic state that is 3 meV an atom lower, which isn't used.", "method": "Plane-wave PAW DFT. rev-vdW-DF2 made the structures and vibrations, from starts that learned potentials proposed, and r²SCAN+rVV10, optB88-vdW and RPBE are single points on those structures. optB88-vdW is close kin to rev-vdW-DF2, so their agreement shows little, and RPBE has no dispersion, so it binds large fragments too weakly. A star marks what is adsorbed. Each fragment is alone in its cell on a clean face, where a film that grows is crowded and rough. Energies are electronic, with no zero-point energy unless they say so. The slab is Rh64, with its lowest 32 atoms held, in a cell of 1.01 nm² by 25 Å, with a dipole correction. Its k-mesh is 2×2 shifted for structures and 3×3 shifted for energies, which are extrapolated from a Gaussian smearing of 0.2 eV. Each energy had a search for lower electronic states. rev-vdW-DF2's also tested for a magnet, and the other methods have spin only where it found one. Free molecules and solids were relaxed in rev-vdW-DF2 too, in cells and meshes of their own, and each method has one cutoff for them and the slab. Atoms count as bonded within 1.22 times the sum of their covalent radii plus 0.1 Å, and hollows of different stacking aren't told apart. Wavenumbers are with the slab held still, so by the reduced mass the stretch of a bond to one of its atoms is too low, by up to about half where that atom is much the lighter.", "search": "The learned potential PET-MAD relaxed 112 starts, which were made by docking it at random sites. It then tried 64 changes to the lowest. Another learned potential relaxed 144 more starts. DFT relaxed 3 of the proposed structures.", "known_errors": ["Against 9 binding energies of H, O and small molecules on Ru, Rh and Ir, derived from measurements, the mean absolute error was 0.33 eV (29% of the mean size) in rev-vdW-DF2, 0.49 (43%) in r²SCAN+rVV10, 0.33 (29%) in optB88-vdW and 0.29 (25%) in RPBE. In rev-vdW-DF2, all of them were too strong. RPBE's error is mostly that of NH₃ and two alkanes, which it binds too weakly or not at all. In rev-vdW-DF2, 7 differences between them of over 0.2 eV (0.61 on average) were 25% off, and 100% had the right sign. So rev-vdW-DF2 missed our pass mark (0.2 eV and 25%, with differences under 50% off and 85% right in sign). Trends between faces are barely tested. No measured case had a halogen, a precursor or a large ligand, or was on Mo or a compound.", "A random 75 early fragments were searched again, about three times as hard and from another seed. In rev-vdW-DF2 that found a state over 0.1 eV lower (3% of a mean formation energy) in 6 of them, by at most 0.8 eV. The larger ones among them had had about 50 to 65 starts on PET-MAD, where later ones have 112."], "adsorption_energy_eV": {"reaction": "CH3C(CH2)NH2(g) → CH3C(CH2)NH2*", "rev-vdW-DF2": -1.89, "r²SCAN+rVV10": -2.2, "optB88-vdW": -1.86, "RPBE": -0.57, "range": "1.63 eV, 100% of their mean size (0.34 eV without RPBE)", "signs": "agree"}, "formation_energy_eV": {"reaction": "3 CH4(g) + NH3(g) → CH3C(CH2)NH2* + 4 H2(g)", "rev-vdW-DF2": 1.35, "r²SCAN+rVV10": 1.44, "optB88-vdW": 1.36, "RPBE": 3.08, "range": "1.73 eV, 96% of their mean size (0.09 eV without RPBE)", "signs": "agree"}, "desorption": {"about": "Whole, by detailed balance with an ideal gas, assuming that every collision sticks with no barrier, on 15 sites a nm². It may react sooner. The adsorbate's atoms vibrate harmonically on a rigid slab, with imaginary modes and those under 50 cm⁻¹ raised to that, which understates the entropy of what is loosely bound.", "°C": [200, 300, 400], "rev-vdW-DF2_zero_point_change_on_adsorbing_eV": 0.05, "free_energy_of_adsorption_at_10_Pa_eV": {"rev-vdW-DF2": [-0.48, -0.2, 0.08], "r²SCAN+rVV10": [-0.8, -0.51, -0.23], "optB88-vdW": [-0.45, -0.16, 0.12]}, "log10_rate_constant_per_s": {"rev-vdW-DF2": [-1.1, 2.2, 4.6], "r²SCAN+rVV10": [-4.5, -0.5, 2.2], "optB88-vdW": [-0.7, 2.6, 4.8], "range": [3.8, 3.1, 2.6]}, "unbound_at_this_structure_or_too_weakly_bound_for_a_rate_in": ["RPBE"]}, "in_rev-vdW-DF2": {"bonded": "C to 1 Rh (×2); N to 1 Rh", "bonds_to_the_slab_Å": {"C1–Rh(s)": [2.14], "C4–Rh(s)": [2.16], "N9–Rh(s)": [2.14]}, "own_bonds_Å": {"C1–C4": 1.42, "C4–C5": 1.51, "C4–N9": 1.46}, "bader_charge_e": 0.09, "bader_charges_e": {"C1": -0.1, "C4": 0.23, "C5": 0.02, "N9": -0.98}, "work_function_eV": {"clean": 5.43, "with_it": 4.14}, "d_band_centre_of_the_bonded_atoms_when_clean_eV": -1.77, "largest_move_of_a_slab_atom_Å": 0.26, "wavenumbers_cm-1": "71 97 129 196 265 325 379 404 407 520 584 719 772 883 926 931 967 1017 1069 1216 1343 1362 1407 1412 1450 1555 2871 2920 2981 3020 3079 3319 3414", "poses_and_their_eV_above_it_on_the_structures_mesh": [["C to 1 Rh (×2); N to 1 Rh", 0.0], ["C to 1 Rh (×2); N to 1 Rh", 0.02]], "structure_Å": "C1 0.00 0.00 2.27; H2 0.34 1.04 2.39; H3 -0.98 -0.21 2.71; C4 0.95 -1.06 2.24; C5 0.69 -2.37 2.94; H6 -0.36 -2.66 2.85; H7 0.95 -2.28 4.01; H8 1.30 -3.20 2.51; N9 2.37 -0.72 2.16; H10 2.58 0.22 2.51; H11 2.97 -1.41 2.63; Rh(s) 0.16 -0.73 0.26; Rh(s) 2.86 -0.72 0.08"}, "run_times": ["a search for a fragment's poses with the learned potential PET-MAD (75 atoms): 482 s on 16 vCPUs (AMD EPYC).", "relaxations with a learned potential, and not DFT (75 atoms): 24 s on one shared H100.", "rev-vdW-DF2 relaxation of a slab, 4 runs (64 to 75 atoms): 27 to 193 s each on 16 vCPUs (AMD EPYC).", "rev-vdW-DF2 single point on a slab, with a search for lower electronic states, 3 runs (64 to 75 atoms): 18 to 340 s each on 16 vCPUs (AMD EPYC).", "r²SCAN+rVV10 single point on a slab, with a search for lower electronic states, 2 runs (64 to 75 atoms): 101 to 212 s each on 16 vCPUs (AMD EPYC).", "optB88-vdW single point on a slab, with a search for lower electronic states, 2 runs (64 to 75 atoms): 40 to 87 s each on 16 vCPUs (AMD EPYC).", "RPBE single point on a slab, with a search for lower electronic states, 2 runs (64 to 75 atoms): 29 to 41 s each on 16 vCPUs (AMD EPYC).", "rev-vdW-DF2 force constants of an adsorbate by finite differences in the DFT code, 2 runs (75 atoms): 524 to 545 s each on 16 vCPUs (AMD EPYC)."]}